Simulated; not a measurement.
{"formula": "LaAu2Al", "space_group": "Pnma", "property": "Bader charges", "method": {"name": "r²SCAN, with Bader's analysis of the density", "program": "our DFT code", "known_error": "In our tests on over 100 crystals, our DFT code's and VASP's mean charges of an element differed by 0.01 e in the median, and by about 0.3 e at most, in perchlorates, where our DFT code's match a calculation with all the electrons."}, "notes": ["A Bader charge is not an oxidation state: in a salt it's usually smaller, and in an alloy it also counts how the atoms share the space.", "Our own script averages the atoms' charges, and gives any maximum of the density on a bond between two like atoms of a non-metal or metalloid to those atoms.", "Electrons between the atoms, as in an electride, count as an atom's unless the density has a maximum there.", "The values leave out spin–orbit coupling."], "values": {"mean_charges_e": {"La": 1.59, "Au": -1.5, "Al": 1.42}, "mean_basin_volumes_Å3": {"La": 21.8, "Au": 27.6, "Al": 10.0}}, "structure": {"cell": {"a": 8.303, "b": 7.062, "c": 5.93}, "sites": [["La", "4c", 0.0497, 0.25, 0.154], ["Au", "8d", 0.1754, 0.0495, 0.6086], ["Al", "4c", 0.3827, 0.25, 0.8493]], "relaxed_in": "r²SCAN", "starting_structure": "a calculated one from the Alexandria database"}, "ground_state": {"method": "r²SCAN", "program": "our DFT code", "energy_above_hull_meV_per_atom": 65, "magnetic_order": "none"}, "run_times": {"this_property": ["Our DFT code, r²SCAN single point with Bader charges (16 atoms, 240 k-points): 17 s on 16 vCPUs (AMD EPYC)."]}}